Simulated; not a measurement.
{"formula": "IBr4", "space_group": "P1", "property": "electric field gradients and quadrupole couplings", "method": {"name": "r²SCAN+rVV10", "program": "dft", "known_error": "In our tests on 74 crystals, 83 quadrupole couplings of various elements lay typically 10% from the measured ones, and within 25% four times in five, though small ones can be far off."}, "notes": ["The gradients are for atoms at rest. Vzz is the tensor's principal value of largest size. A coupling is the size of eQVzz/h, for the isotope's tabulated quadrupole moment Q (Stone, IAEA, INDC(NDS)-0833, 2021). A site's number counts its element's sites in the structure's order.", "Spin–orbit coupling is left out, which can move the gradients at and beside I. In our tests it moved some heavy elements' by next to nothing, and Bi's in Bi₂Se₃ by over half.", "The remaining notes are on the crystal's structure and ground state.", "With spin–orbit coupling a gap in r²SCAN+rVV10 is usually too narrow, so it needn't be nearer the real one than the gap without."], "caution": "The crystal's structure or ground state is in some doubt; see the notes after the results.", "structure": {"cell": {"a": 5.517, "b": 7.163, "c": 9.387, "alpha": 98.25, "beta": 101.26, "gamma": 97.86}, "sites": [["I", "1a", 0, 0, 0], ["I", "1a", 0.274, 0.503, 0.4969], ["Br", "1a", 0.009, 0.1628, 0.4283], ["Br", "1a", 0.2584, 0.9349, 0.7876], ["Br", "1a", 0.2385, 0.3366, 0.0898], ["Br", "1a", 0.5339, 0.8787, 0.5934], ["Br", "1a", 0.5321, 0.7555, 0.1695], ["Br", "1a", 0.686, 0.5722, 0.9193], ["Br", "1a", 0.8042, 0.3889, 0.7187], ["Br", "1a", 0.9048, 0.6415, 0.3406]], "relaxed_in": "r²SCAN+rVV10", "starting_structure": "a calculated one from the Alexandria database"}, "values": {"sites": {"I1": {"Vzz_1e21_V_per_m2": -116, "asymmetry": 0.75, "isotope": "127I", "quadrupole_coupling_size_MHz": 1929, "highest_NQR_line_MHz": 532}, "I2": {"Vzz_1e21_V_per_m2": -128, "asymmetry": 0.77, "isotope": "127I", "quadrupole_coupling_size_MHz": 2133, "highest_NQR_line_MHz": 586}, "Br1": {"Vzz_1e21_V_per_m2": 64.3, "asymmetry": 0.07, "Vzz_axis": "towards a neighbouring I", "isotope": "79Br", "quadrupole_coupling_size_MHz": 480, "highest_NQR_line_MHz": 240}, "Br2": {"Vzz_1e21_V_per_m2": 105, "asymmetry": 0.08, "Vzz_axis": "along its bonds to Br and I", "isotope": "79Br", "quadrupole_coupling_size_MHz": 783, "highest_NQR_line_MHz": 392}, "Br3": {"Vzz_1e21_V_per_m2": 90.7, "asymmetry": 0.07, "Vzz_axis": "towards a neighbouring I", "isotope": "79Br", "quadrupole_coupling_size_MHz": 677, "highest_NQR_line_MHz": 339}, "Br4": {"Vzz_1e21_V_per_m2": -44.3, "asymmetry": 0.41, "Vzz_axis": "at 90° to its shortest bond (to Br)", "isotope": "79Br", "quadrupole_coupling_size_MHz": 330, "highest_NQR_line_MHz": 170}, "Br5": {"Vzz_1e21_V_per_m2": 24.9, "asymmetry": 0.78, "Vzz_axis": "towards a neighbouring Br", "isotope": "79Br", "quadrupole_coupling_size_MHz": 186, "highest_NQR_line_MHz": 102}, "Br6": {"Vzz_1e21_V_per_m2": 98.7, "asymmetry": 0.23, "Vzz_axis": "towards a neighbouring Br", "isotope": "79Br", "quadrupole_coupling_size_MHz": 737, "highest_NQR_line_MHz": 372}, "Br7": {"Vzz_1e21_V_per_m2": 86.0, "asymmetry": 0.06, "Vzz_axis": "towards a neighbouring Br", "isotope": "79Br", "quadrupole_coupling_size_MHz": 642, "highest_NQR_line_MHz": 321}, "Br8": {"Vzz_1e21_V_per_m2": 102, "asymmetry": 0.02, "Vzz_axis": "along its bonds to Br and I", "isotope": "79Br", "quadrupole_coupling_size_MHz": 762, "highest_NQR_line_MHz": 381}}}, "ground_state": {"method": "r²SCAN+rVV10", "program": "dft", "energy_above_hull_meV_per_atom": 24, "magnetic_order": "none"}, "notes_on_the_results": {"notes": ["By Löwdin's projections, Br2's p orbital along the axis of Vzz holds 1.11 electrons, and the two across it 1.98 each on average; Br6's p orbital along the axis of Vzz holds 1.11 electrons, and the two across it 1.93 each on average; Br8's p orbital along the axis of Vzz holds 1.13 electrons, and the two across it 1.97 each on average. These counts move charge from anions to cations, so they compare only between sites with like neighbours, and to about 0.03 electron. In our tests such counts followed large changes of a gradient, but not always those of about 10%.", "The remaining notes are on the crystal's structure and ground state.", "The crystal's relaxation moved far from the starting structure.", "In our tests on crystals of molecules, so narrow a gap in r²SCAN+rVV10 was typically 25 to 40% narrower than HSE06's, which may itself be too narrow."]}, "run_times": {"this_property": ["r²SCAN+rVV10 single point with electric field gradients (10 atoms, 112 k-points): 26 s on 16 vCPUs (Intel Xeon).", "r²SCAN+rVV10 single point (10 atoms, 112 k-points): 21 s on 16 vCPUs (Intel Xeon).", "Together these used 13 vCPU-minutes."]}}